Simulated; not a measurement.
{"formula": "Co2(SeO3)F2", "space_group": "Pnma", "property": "surface energy and band edges", "of": {"face": "(0 1 0)", "termination": "F, with Co at 0.20 Å beneath it as cut"}, "method": {"name": "r²SCAN+U (U = 2.3 eV on Co) on a slab", "program": "dft", "known_error": "Magnets with a gap are untested, and on ten faces of other crystals ionisation energies were on average 0.8 eV too low in r²SCAN and 0.4 eV off in HSE06, and up to 1.7 and 1.1 too low. No slab in those tests had a U."}, "notes": ["The slab was started in the crystal's magnetic order, and no other was tried at the face.", "The band edges are the crystal's own, and leave out the face's states in the gap.", "The moments are sizes, for each element's outermost atoms, however deep those lie. Each is within a sphere whose radius is about 0.4 of its atom's shortest bond, so a change in that bond at the face changes the value by that alone.", "The cut breaks 10.3 Co–F (2.12 Å) and 10.3 Co–O (2.10 Å) bonds per nm², for the two new faces together.", "The slab is bare and stoichiometric. A learned potential (PET-OMat) chose its cut and starting positions, from which r²SCAN+U relaxed it, with its middle held. A reconstruction may have been missed.", "The remaining notes are on the crystal's structure and ground state.", "In our tests on oxides, the gap in r²SCAN with a U missed measured ones by 0.5 eV on average, and was about as often too wide as too narrow.", "r²SCAN+U can choose the wrong magnetic order, or give one to a crystal that really has none."], "caution": "Some of these results are doubtful; see the notes after them.", "structure": {"cell": {"a": 7.299, "b": 10, "c": 5.337}, "sites": [["Co", "8d", 0.0927, 0.0651, 0.2469], ["Se", "4c", 0.3162, 0.25, 0.6476], ["O", "4c", 0.164, 0.25, 0.3964], ["O", "8d", 0.0423, 0.6204, 0.0742], ["F", "8d", 0.1584, 0.5456, 0.5739]], "relaxed_in": "r²SCAN+U (U = 2.3 eV on Co)", "starting_structure": "a measured one from the Crystallography Open Database", "slab": {"atoms": 96, "thickness_A": 30.0, "surface_cell": {"a": 5.34, "b": 7.3, "gamma": 90.0}}}, "values": {"surface_energy_J_per_m2": 0.79, "ionisation_energy_eV": 6.79, "electron_affinity_eV": 3.08, "gap_at_face_eV": 3.52, "empty_surface_states_below_conduction_bottom_eV": 0.19, "tensile_surface_stress_averaged_over_directions_N_per_m": 1.4, "outer_atoms_move_out_from_slab_middle_A": {"F": 0.16}, "moment_within_spheres_of_topmost_atoms_μB": {"Co": 2.55}, "their_moment_within_spheres_in_the_crystal_μB": {"Co": 2.63}}, "ground_state": {"method": "r²SCAN+U", "program": "dft", "energy_above_hull_meV_per_atom": 0, "magnetic_order": "antiferromagnetic"}, "notes_on_the_results": {"notes": ["A calculation of the band edges in HSE06 failed.", "In the slab's middle, the orbitals that have a U started from the crystal's own filling. Near its faces they went on from a thinner slab's, which had started from that too. The free atoms were slightly shaken. Some or all of the outer Co ions ended in another filling than the crystal's. The outer ions' other fillings weren't searched, and one may lie lower."]}, "run_times": {"this_property": ["The learned potential PET-OMat, first guess at the structure, which DFT may not use (32 atoms): 11 s on 4 vCPUs (AMD EPYC).", "The learned potential PET-OMat, screening and relaxations of candidate slabs, 4 runs: from 98 s (at most 96 atoms, 1 face) to 11 min (at most 195 atoms, 4 faces) on 16 vCPUs (AMD EPYC), summing to 20 min.", "r²SCAN+U relaxation in a fixed cell, 9 runs (spin-polarised): from 61 s (32 atoms, 30 k-points, 5 steps) to 14 min (160 atoms, 6 k-points, cell with vacuum, 6 steps) on 16 vCPUs (AMD EPYC), summing to 38 min.", "r²SCAN+U single point, 11 runs (spin-polarised): from 28 s (32 atoms, 36 k-points) to 5.2 min (160 atoms, 6 k-points, cell with vacuum) on 16 vCPUs (AMD EPYC), summing to 18 min.", "r²SCAN+U single point (32 atoms, 30 k-points, spin-polarised): 66 s on 4 vCPUs (AMD EPYC).", "r²SCAN+U single point with band energies, 3 runs (spin-polarised, cell with vacuum): from 5.5 min (96 atoms, 6 k-points, bands at 17 k-points) to 12 min (160 atoms, 6 k-points, bands at 17 k-points) on 16 vCPUs (AMD EPYC), summing to 24 min.", "r²SCAN+U single point with band energies, 2 runs (32 atoms, bands at 1 k-point, spin-polarised): 53 s (18 k-points) and 55 s (16 k-points) on 4 vCPUs (AMD EPYC).", "HSE06 single point with band energies (32 atoms, 18 k-points, bands at 2 k-points, spin-polarised): 2.4 min on 16 vCPUs (AMD EPYC).", "HSE06 single point, unfinished (96 atoms, 4 k-points, spin-polarised, cell with vacuum): 5.0 h on 32 vCPUs (AMD EPYC).", "HSE06 single point, unfinished (64 atoms, 6 k-points, spin-polarised, cell with vacuum): 15 h on 16 vCPUs (AMD EPYC).", "HSE06 single point (64 atoms, 4 k-points, spin-polarised, cell with vacuum): 2.2 h on 32 vCPUs (AMD EPYC).", "Together these used 496 vCPU-hours.", "These runs were for 3 cuts of its faces together."]}}